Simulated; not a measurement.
{"material": "amorphous Ta₅₇La₃₃Hf₁₀ oxide", "family": "amorphous high-κ oxides", "design": {"base": "Ta", "second": "Hf", "second_percent": 10, "third": "La", "third_percent": 33, "fourth": null, "fourth_percent": 0, "nitrogen": 0}, "nominal_atomic_percent": {"Hf": 3.21, "La": 10.58, "O": 67.95, "Ta": 18.27}, "method": "One cell of this glass, which learned potentials quenched from the melt and DFT then relaxed. One cell's values scatter about the glass's. Springs kept the hot anions from pairing. So fast a quench leaves more disorder than a real glass has, and the composition may really crystallise or unmix. VASP then calculated the cells in r²SCAN+rVV10 at one k-point, without spin. A cell counts as relaxed if no force is over 0.15 eV/Å. A learned potential proposes how the ions follow a strain or a field, and directions in which it slides are pinned. That can leave one cell's modulus a fifth too high. The moduli are Voigt's averages, an upper bound. Neighbours are counted within 1.32 times the cation's usual distance to its three nearest anions, and their means are over the cations. The mean bond length averages each kind of bond's median. The formation energy is from the elements' crystals and molecules, whose runs had their own cutoff and k-meshes, with no correction. The electrons' responses are plain r²SCAN's. The spectrum is of independent electrons on a finer mesh, with the empty bands raised by HSE06's shift. Tauc's line is fitted where α is 30,000 to 200,000 per cm, and no gap is given where it ends well below the cells' lowest transitions. The index is at 633 nm, from ε∞ in a finite field, with that spectrum's dispersion.", "check_against_measurements": {"summary": "Against measurements on dense films and bulk glasses of oxides and oxynitrides, this method's mean error, and its root-mean-square error in a change, were: density 1% low and 5% (45 cases); Young's modulus 18% low and 21% (29 cases); index 1% high and 3% (34 cases); dielectric constant κ 3% low and 37% (76 cases); Tauc gap 13% low and 23% (31 cases, and 1 with no value). Over amorphous materials of all sorts, they were 1% high and 2% for 50 bond lengths, and 1% high and 13% for 53 coordination numbers. No formation energy or thermal conductivity was compared.", "properties": {"density": {"bar": "met", "least_change_taken_as_resolved": "12%"}, "Young's modulus": {"bar": "missed, with an error in a change of 21% (23% among films), against a bar of 11% and 64% for predicting no change", "least_change_taken_as_resolved": "26%"}, "refractive index": {"bar": "missed, with an error in a change of 4.1% among films, against a bar of 3.5% and 19% for predicting no change", "least_change_taken_as_resolved": "7%"}, "dielectric constant κ": {"bar": "missed, with an error in a change of 37% (45% among films), against a bar of 15% and 90% for predicting no change", "least_change_taken_as_resolved": "57%"}, "Tauc gap": {"bar": "missed, with an error in a change of 23%, against a bar of 9% and 39% for predicting no change", "least_change_taken_as_resolved": "26%"}, "mean bond length": {"bar": "missed, with an error in a change of 2.7% among films, against a bar of 2% and 22% for predicting no change", "least_change_taken_as_resolved": "4%"}, "mean coordination number": {"bar": "missed, with an error in a change of 13% (15% among films), against a bar of 10% and 69% for predicting no change", "least_change_taken_as_resolved": "17%"}}}, "known_limit": "In the comparison with measurements, five of nine films with much La or Zr had a calculated κ of 1.6 to 1.8 times the measured one, though two of LaLuO₃ had a third too little. So a rise in κ that comes from adding either may not be real.", "atoms_in_the_cell": {"Hf": 4, "La": 10, "O": 68, "Ta": 18}, "density_g_per_cm3": 7.383, "youngs_modulus_gpa": 82.76, "mean_coordination": 6.125, "mean_bond_length_angstrom": 2.191, "formation_energy_ev_per_atom": -3.363, "static_dielectric_constant": 18.616, "refractive_index": 2.051, "tauc_gap_ev": 4.958, "bulk_modulus_gpa": 73.37, "shear_modulus_gpa": 31.54, "electronic_dielectric_constant": 4.063, "hse06_gap_between_levels_at_gamma_ev": 4.835, "failures": [], "structure_from_the_learned_potential": {"cubic_cell_side_angstrom": 11.38, "positions_angstrom": {"Hf": [[0.742, 8.77, 9.828], [9.153, 7.672, 5.024], [6.2, 9.045, 5.722], [3.412, 7.749, 3.884]], "La": [[11.014, 5.604, 7.758], [9.291, 10.239, 11.056], [9.698, 10.629, 7.154], [2.903, 3.918, 2.207], [0.783, 1.621, 5.071], [4.865, 9.445, 9.087], [5.638, 4.411, 9.478], [1.92, 10.179, 1.665], [4.94, 3.623, 5.467], [9.677, 2.471, 9.263]], "O": [[1.529, 10.574, 9.43], [4.552, 1.37, 4.537], [1.037, 0.972, 2.525], [10.713, 8.626, 5.911], [9.333, 4.713, 10.429], [5.046, 2.218, 9.621], [7.182, 3.4, 5.168], [0.796, 6.441, 5.802], [0.977, 2.929, 0.483], [2.705, 8.193, 10.501], [0.608, 3.789, 6.28], [6.823, 6.8, 1.509], [5.23, 3.952, 3.124], [6.653, 8.397, 7.669], [5.27, 1.379, 1.669], [8.355, 0.392, 9.373], [7.414, 2.852, 8.995], [10.33, 9.446, 9.135], [1.314, 10.172, 6.846], [3.175, 0.087, 0.144], [5.525, 1.871, 7.108], [10.568, 5.585, 1.622], [6.241, 5.106, 7.25], [1.469, 7.638, 7.999], [0.291, 3.987, 9.418], [10.209, 0.009, 4.774], [2.136, 2.085, 9.24], [5.063, 7.031, 10.789], [0.217, 9.339, 0.272], [2.867, 5.852, 3.816], [3.039, 7.633, 5.971], [7.319, 11.111, 2.961], [9.717, 5.86, 4.395], [4.43, 5.704, 1.487], [8.628, 1.364, 6.865], [9.938, 2.861, 1.891], [9.307, 4.074, 7.346], [9.938, 11.297, 1.96], [6.441, 4.163, 0.303], [1.761, 8.983, 4.192], [2.945, 7.955, 1.838], [4.439, 9.715, 6.599], [8.954, 7.529, 11.35], [4.144, 10.413, 2.846], [8.219, 9.6, 5.356], [0.099, 1.049, 7.51], [3.8, 0.041, 8.337], [9.939, 2.987, 4.52], [6.92, 9.134, 10.753], [6.301, 10.983, 7.704], [2.619, 3.234, 4.499], [5.962, 10.956, 5.085], [5.826, 0.134, 10.429], [3.553, 3.039, 0.034], [3.181, 5.023, 6.405], [2.712, 0.94, 6.342], [7.24, 7.132, 5.52], [4.543, 7.088, 8.244], [2.133, 5.398, 0.207], [11.377, 6.761, 10.042], [9.454, 8.76, 3.264], [10.591, 0.963, 10.989], [5.251, 8.175, 4.216], [0.545, 4.358, 3.469], [7.291, 6.37, 9.433], [8.052, 4.619, 2.662], [9.151, 6.865, 7.14], [2.87, 5.028, 9.078]], "Ta": [[4.51, 1.306, 11.306], [1.24, 8.554, 5.997], [8.725, 2.963, 5.967], [6.299, 4.945, 1.926], [9.089, 10.577, 3.513], [5.416, 0.244, 3.276], [10.138, 6.08, 11.255], [7.295, 6.64, 7.456], [4.618, 0.29, 6.462], [3.008, 6.452, 7.633], [6.968, 7.359, 11.085], [9.912, 4.495, 3.112], [1.577, 4.816, 5.045], [1.864, 0.49, 8.16], [6.579, 1.123, 8.847], [11.139, 1.643, 1.266], [1.92, 3.692, 10.232], [3.334, 6.852, 0.345]]}}, "structure_relaxed_by_dft": {"cubic_cell_side_angstrom": 11.319, "positions_angstrom": {"Hf": [[0.743, 8.73, 9.752], [9.106, 7.588, 5.004], [6.175, 8.984, 5.716], [3.41, 7.75, 3.83]], "La": [[10.968, 5.598, 7.704], [9.226, 10.175, 11.007], [9.63, 10.576, 7.128], [2.866, 3.875, 2.187], [0.771, 1.626, 5.034], [4.858, 9.383, 9.066], [5.575, 4.393, 9.451], [1.842, 10.121, 1.7], [4.913, 3.601, 5.439], [9.634, 2.461, 9.22]], "O": [[1.505, 10.548, 9.408], [4.507, 1.331, 4.508], [1.05, 0.999, 2.554], [10.655, 8.58, 5.875], [9.301, 4.69, 10.457], [5.008, 2.191, 9.542], [7.152, 3.388, 5.085], [0.809, 6.438, 5.76], [0.97, 2.914, 0.492], [2.713, 8.14, 10.354], [0.589, 3.795, 6.24], [6.75, 6.789, 1.538], [5.182, 3.939, 3.115], [6.673, 8.372, 7.653], [5.233, 1.375, 1.664], [8.308, 0.366, 9.33], [7.376, 2.841, 8.967], [10.264, 9.398, 9.083], [1.283, 10.176, 6.811], [3.111, 0.103, 0.17], [5.5, 1.861, 7.058], [10.553, 5.6, 1.679], [6.211, 5.018, 7.224], [1.478, 7.661, 7.922], [0.269, 3.976, 9.357], [10.167, 0.001, 4.755], [2.141, 2.105, 9.187], [5.039, 7.015, 10.709], [0.219, 9.214, 0.278], [2.848, 5.849, 3.765], [3.029, 7.601, 5.895], [7.288, 11.011, 2.913], [9.677, 5.755, 4.458], [4.385, 5.638, 1.414], [8.556, 1.384, 6.849], [9.846, 2.842, 1.858], [9.218, 4.112, 7.32], [9.941, 11.207, 1.961], [6.435, 4.113, 0.308], [1.75, 8.987, 4.136], [2.926, 7.925, 1.786], [4.41, 9.641, 6.572], [8.924, 7.486, 11.315], [4.106, 10.294, 2.838], [8.179, 9.535, 5.299], [0.057, 1.086, 7.524], [3.783, 0.04, 8.292], [9.897, 2.934, 4.49], [6.893, 9.103, 10.721], [6.284, 10.918, 7.623], [2.622, 3.223, 4.48], [5.932, 10.879, 5.048], [5.783, 0.112, 10.367], [3.551, 3.054, 0.001], [3.156, 5.002, 6.38], [2.684, 0.967, 6.315], [7.187, 7.058, 5.497], [4.607, 7.028, 8.133], [2.037, 5.383, 0.215], [0.011, 6.734, 9.935], [9.449, 8.656, 3.25], [10.544, 0.945, 10.926], [5.257, 8.109, 4.188], [0.562, 4.283, 3.436], [7.256, 6.316, 9.406], [8.019, 4.63, 2.651], [9.103, 6.866, 7.118], [2.853, 5.066, 9.055]], "Ta": [[4.471, 1.289, 11.24], [1.235, 8.55, 5.953], [8.677, 2.979, 5.935], [6.261, 4.917, 1.919], [9.047, 10.47, 3.513], [5.386, 0.202, 3.244], [10.146, 6.063, 11.227], [7.251, 6.575, 7.434], [4.587, 0.287, 6.412], [3.015, 6.453, 7.575], [6.946, 7.321, 11.053], [9.872, 4.452, 3.093], [1.579, 4.815, 5.0], [1.842, 0.516, 8.125], [6.544, 1.116, 8.786], [11.064, 1.616, 1.274], [1.897, 3.703, 10.198], [3.296, 6.809, 0.308]]}}, "run_times": ["melt and quench on the learned potential PET-MAD-S 1.6 (with VASP's single points, to correct its pressure), 6 runs (96 to 103 atoms): 6,751 to 9,621 s each on 4 vCPUs (AMD EPYC).", "r²SCAN+rVV10 relaxation in VASP, 6 runs (96 to 103 atoms): 753 to 5,496 s each on 16 vCPUs (AMD EPYC, Intel Xeon).", "r²SCAN response to a field in VASP, 4 runs (97 to 103 atoms): 3,032 to 4,993 s each on 16 vCPUs (AMD EPYC).", "r²SCAN+rVV10 force constants in VASP, 4 runs (97 to 103 atoms): 660 to 1,259 s each on 16 vCPUs (AMD EPYC, Intel Xeon).", "r²SCAN+rVV10 elastic constants in VASP, 6 runs (96 to 103 atoms): 1,592 to 2,421 s each on 16 vCPUs (AMD EPYC, Intel Xeon).", "HSE06 levels in VASP, 4 runs (97 to 103 atoms): 248 to 435 s each on 16 vCPUs (AMD EPYC, Intel Xeon).", "r²SCAN optical spectrum in VASP, 4 runs (97 to 103 atoms): 776 to 1,871 s each on 16 vCPUs (AMD EPYC, Intel Xeon)."]}